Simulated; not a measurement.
{"formula": "Y3Mg2Ir2PdZn", "space_group": "Amm2", "property": "Mössbauer parameters", "of": {"nucleus": "193Ir"}, "method": {"name": "r²SCAN", "program": "dft", "known_error": "These runs use's own PAW data, which differ from the ground state's."}, "notes": ["Spin–orbit coupling is left out, which can move the gradients at and beside Ir. In our tests it moved some heavy elements' by next to nothing, and Bi's in Bi₂Se₃ by over half."], "values": {"sites": {"Ir": {"isomer_shift_mm_per_s": 2.16, "quadrupole_splitting_mm_per_s": 2.9, "Vzz_1e21_V_per_m2": 18.0, "asymmetry": 0.54, "Vzz_axis": "along a"}}}, "structure": {"cell": {"a": 3.953, "b": 12.596, "c": 7.287}, "sites": [["Y", "2a", 0, 0, 0], ["Y", "4d", 0, 0.2029, 0.3594], ["Mg", "4e", 0.5, 0.1221, 0.6949], ["Ir", "4e", 0.5, 0.1672, 0.0699], ["Pd", "2a", 0, 0, 0.5613], ["Zn", "2b", 0.5, 0, 0.3181]], "relaxed_in": "r²SCAN", "starting_structure": "a calculated one from the Open Quantum Materials Database"}, "ground_state": {"method": "r²SCAN", "program": "dft", "energy_above_hull_meV_per_atom": 3, "magnetic_order": "none"}, "notes_on_the_results": {"notes": ["The parameters are for atoms at rest. Velocities are for the γ ray of 73 keV. The splitting has the sign of eQVzz, for the ground level's tabulated quadrupole moment Q of +751 mb (Stone, IAEA, INDC(NDS)-0833, 2021).", "By Löwdin's projections in the DFT code, Ir's d orbitals hold 8.38 electrons, and dxy + dx²−y² − (dxz + dyz)/2 − dz² is +0.02, with z along the axis of Vzz. These counts move charge from anions to cations, so they compare only between sites with like neighbours, and to about 0.03 electron. A positive imbalance makes Vzz more positive, but uneven p orbitals, which aren't counted, often outweigh it.", "The isomer shift is against Ir metal, from the density at the nucleus by a straight line that is fitted to the measured shifts of 7 sites. So few sites make the known error itself unsure, and five of them are complex ions, which we calculated in salts of our own choice."]}, "run_times": {"this_property": ["r²SCAN single point with electric field gradients (9 atoms, 2,448 k-points): 3.5 min on 4 vCPUs (Intel Xeon).", "r²SCAN single point with electric field gradients on a coarser k-mesh as a check (9 atoms, 1,092 k-points): 2.5 min on 4 vCPUs (Intel Xeon).", "r²SCAN single point (9 atoms, 480 k-points): 51 s on 4 vCPUs (AMD EPYC).", "Together these used 27 vCPU-minutes."]}}